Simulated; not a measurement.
{"formula": "K2MnSnTe4", "space_group": "I-42m", "property": "orbital make-up of the electronic states", "method": {"name": "r²SCAN+rVV10, with Löwdin's projections of the states", "program": "our DFT code", "known_error": "In our tests on 61 crystals, our DFT code and VASP agreed within 0.05 eV on a centre and 1 point on a share nine times in ten, but another choice of orbitals often changes a share by 10 to 60% of itself, and typically moves a centre by 0.1 eV, or by 0.3 for an early metal's d and 0.7 for a metal's p."}, "notes": ["Our DFT code projects the states on free atoms' orbitals, made orthogonal by Löwdin's method, and our own script averages over energy, so counts and shares are approximate.", "A shell's centre is the mean energy of the middle 80% of its filled states, over all its element's atoms, and its marks are the means around their 10% and 90% points. Its count includes its share of the bonds, so a formally empty shell has one too.", "Energies are from the valence-band top, and states are counted down to −12 eV, or −17 for K 3p, Sn 5s, Sn 5p, Te 5s and Te 5p. A shell may have gaps between its marks, so its centre is a mean and needn't be a level. Weight in a distant band can pull a mark far out, and the centre too.", "The shares of the highest filled and the lowest empty state are means over any states that are degenerate with them. Those within 0.3 eV can differ, since a flatter band nearby can outweigh that state.", "The rest of the states lies in shells that aren't named, such as most elements' outer s, or in no orbital, as between the atoms. Most metals' empty p shells aren't projected on, so their neighbours' counts and shares take in part of that weight.", "These states are calculated without spin–orbit coupling, which would split Sn 5p and Te 5p.", "The remaining notes are on the crystal's structure and ground state.", "Without a U, the gap in r²SCAN+rVV10 of a compound with moments on an open d shell can be several times too narrow.", "With spin–orbit coupling a gap in r²SCAN+rVV10 is usually too narrow, so it needn't be nearer the real one than the gap without.", "r²SCAN+rVV10 can choose the wrong magnetic order, or give one to a crystal that really has none."], "values": {"filled_shells": {"K 3p": {"electrons_per_atom": 6.0, "centre_eV": -13.87, "lower_mark_eV": -14.1, "upper_mark_eV": -13.8}, "Mn 3d": {"electrons_per_atom": 5.4, "centre_eV": -2.83, "lower_mark_eV": -3.4, "upper_mark_eV": -1.0}, "Sn 5s": {"electrons_per_atom": 1.4, "centre_eV": -7.64, "lower_mark_eV": -11.4, "upper_mark_eV": -5.7}, "Sn 5p": {"electrons_per_atom": 2.3, "centre_eV": null, "lower_mark_eV": null, "upper_mark_eV": -1.7}, "Te 5s": {"electrons_per_atom": 1.8, "centre_eV": -10.36, "lower_mark_eV": -11.3, "upper_mark_eV": -7.2}, "Te 5p": {"electrons_per_atom": 4.7, "centre_eV": -1.71, "lower_mark_eV": -3.8, "upper_mark_eV": -0.4}}, "shares_within_0.3_eV_of_the_valence_band_top_percent": {"Te 5p": 84, "Mn 3d": 11, "Sn 5p": 1, "the rest": 3}, "shares_within_0.3_eV_of_the_conduction_band_bottom_percent": {"Te 5p": 53, "Sn 5s": 31, "Mn 3d": 5, "the rest": 10}, "shares_of_the_highest_filled_state_percent": {"Te 5p": 89, "Mn 3d": 8, "Sn 5p": 1, "the rest": 2}, "shares_of_the_lowest_empty_state_percent": {"Te 5p": 50, "Sn 5s": 33, "Mn 3d": 3, "the rest": 13}}, "structure": {"cell": {"a": 8.593, "c": 7.195}, "sites": [["K", "4c", 0, 0.5, 0], ["Mn", "2a", 0, 0, 0], ["Sn", "2b", 0, 0, 0.5], ["Te", "8i", 0.1743, 0.1743, 0.2512]], "relaxed_in": "r²SCAN+rVV10", "starting_structure": "a calculated one, made by putting other elements into a structure from the Materials Project or the Crystallography Open Database and relaxing it with the learned potential PET-OMat"}, "ground_state": {"method": "r²SCAN+rVV10", "program": "our DFT code", "energy_above_hull_meV_per_atom": 0, "magnetic_order": "antiferromagnetic"}, "notes_on_the_results": {"notes": ["Part of Sn 5p lies far down, among the s bands, which pull its lower mark down to −10.4 eV, and can pull its centre too, which comes out at −4.19 eV, so neither is given as a value.", "The highest energy at which K 3p holds most of the states is −13.71 eV, and the next band begins 2.05 eV above that."]}, "run_times": {"this_property": ["Our DFT code, r²SCAN+rVV10 single point with density of states (16 atoms, 48 k-points, 320-point k-mesh for the density of states, spin-polarised): 3.9 min on 16 vCPUs (Intel Xeon)."]}}